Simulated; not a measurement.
{"material": "amorphous Ta₈₀Hf₁₄Al₆ oxide", "nominal_atomic_percent": {"Al": 1.78, "Hf": 4.15, "O": 70.33, "Ta": 23.74}, "how_its_cells_were_made": "The learned potential PET-MAD-S 1.6 cooled 6 melts of about 100 atoms (starting temperature 4100 to 4400 K) at 91 to 96 K/ps, with its pressure corrected to DFT's, to 45% of their starting temperature, and then to 300 K in a few ps. VASP, in r²SCAN+rVV10 without spin, then relaxed each glass's atoms and volume at 0 K. Springs kept the hot anions from pairing. So fast a quench leaves more disorder than a real glass has, and the composition may really crystallise or unmix.", "cells": 6, "density": {"method": "The volume that VASP's r²SCAN+rVV10 gave after the learned potential's quench.", "known_error": "It was 4% from the measured density (root mean square) in 45 oxide glasses and dense films.", "g_per_cm3": 7.38}, "thermal_conductivity": {"method": "Calculated by the harmonic theory of Allen and Feldman, in r²SCAN+rVV10 without spin, by our plane-wave PAW DFT code. That relaxed each cell's atoms again at its volume, to 0.003 eV/Å, and found its force constants by perturbation theory, at 500 eV and Γ. They were interpolated to 4×4×4 wavevectors, with the long-ranged forces of the Born charges. A mode's diffusivity sums its couplings to the others by the heat flux, and we gave that sum's delta function a Gaussian's standard deviation of 1.1 meV, which is four spacings of the lower half of the modes. The modes have Bose–Einstein statistics, and the structure is frozen at every temperature. Anharmonicity, the long free paths of sound waves, any electrons' heat and a film's interfaces are left out.", "known_error": "It usually reads low, and it failed its check on films. For about 55 bulk oxide glasses at room temperature, it gave a median 0.8 of the measured value, and 0.65 to 1.1 for eight in ten. About a quarter of those were measured as diffusivities, which we multiplied by our own heat capacities. For 19 oxide and nitride films the median was 0.8 too, but that range was 0.5 to 1.6, and it predicted the changes between one laboratory's films no better than assuming none. In–Zn and In–Ga–Zn oxides read 0.45 to 0.75, and no oxide of Hf or Zr could be checked. Other temperatures are nearly unchecked, and the cold values can be much lower still, as Si₃N₄'s was at 100 K.", "numerical_tests": "In tests on three to fourteen oxide cells each, other k-points, a higher cutoff or HSE06 moved the value at 300 K by under 2%. Twice the atoms moved Al₂O₃'s by 2%, and SiO₂'s by −1 ± 8%. VASP's force constants, with our own sum, agreed within 3% in two cells.", "at_300_k_w_per_m_k": 0.658, "its_standard_error_over_the_cells": 0.02, "by_cell_at_300_k_w_per_m_k": {"1": 0.64, "2": 0.622, "3": 0.624, "4": 0.712, "5": 0.716, "6": 0.632}, "thermal_diffusivity_at_300_k_mm2_per_s": 0.302, "by_temperature_w_per_m_k": {"100 K": 0.348, "150 K": 0.463, "200 K": 0.547, "250 K": 0.61, "300 K": 0.658, "400 K": 0.722, "500 K": 0.76, "600 K": 0.784}}, "minimum_thermal_conductivity": {"method": "Cahill and Pohl's formula, for comparison, with the speeds of sound from Voigt's averages of VASP's r²SCAN+rVV10 elastic constants. For those a learned potential proposed how the ions follow a strain.", "known_error": "For about 75 oxides and nitrides, the value at 300 K was a median 1.0 times the measured one, and 0.7 to 1.6 for eight in ten. Such cells' Young's moduli average about a fifth under the measured ones, so the speeds are probably a tenth low.", "longitudinal_and_transverse_speeds_km_per_s": [3.94, 2.18], "at_300_k_w_per_m_k": 0.75, "at_high_temperature_w_per_m_k": 0.8}, "thermodynamics": {"method": "Our harmonic sums over the same r²SCAN+rVV10 modes of our DFT code, at constant volume.", "known_error": "They weren't checked against measurements. They leave out anharmonicity, expansion, the glass transition and the configurational entropy.", "heat_capacity_j_per_g_k": {"100 K": 0.129, "150 K": 0.187, "200 K": 0.233, "250 K": 0.269, "300 K": 0.295, "400 K": 0.331, "500 K": 0.352, "600 K": 0.366}, "vibrational_entropy_at_300_k_j_per_k_and_mole_of_atoms": 20.3, "zero_point_energy_mev_per_atom": 72.3}, "vibrations": {"method": "Our sums over the same harmonic r²SCAN+rVV10 modes and Allen–Feldman diffusivities of our DFT code, with the cells pooled. A participation ratio is 1 where all atoms share a mode's energy equally.", "known_error": "They weren't checked against measurements. In four cells of various glasses, VASP's wavenumbers agreed within about 5 cm⁻¹ (root mean square). So small a cell describes the lowest band poorly, and overstates a localised mode's participation ratio.", "columns": ["per cent of the modes", "their mean diffusivity in mm²/s", "per cent of the conductivity at 300 K", "their mean participation ratio at Γ", "per cent of the infrared intensity at Γ, by the Born charges of every cell"], "by_wavenumber_per_cm": {"0 to 100": [11.3, 0.506, 25.5, 0.25, 0.8], "100 to 200": [17.8, 0.321, 24.6, 0.34, 4.0], "200 to 300": [15.7, 0.28, 17.7, 0.37, 11.2], "300 to 400": [13.1, 0.253, 12.0, 0.33, 13.4], "400 to 500": [11.8, 0.181, 6.7, 0.24, 11.8], "500 to 600": [7.9, 0.197, 4.1, 0.18, 18.3], "600 to 700": [8.4, 0.241, 4.3, 0.2, 21.5], "700 to 800": [4.9, 0.266, 2.2, 0.19, 11.2], "800 to 900": [4.1, 0.35, 1.9, 0.22, 4.7], "900 to 1000": [4.6, 0.216, 1.0, 0.16, 2.8], "1000 to 1100": [0.4, 0.048, 0.0, 0.05, 0.3]}}, "dielectric_response": {"method": "Perturbation theory in r²SCAN+rVV10 by our DFT code, on a shifted 2×2×2 mesh, with the ions' part from the harmonic modes at Γ. One soft mode can dominate that part in a cell, so these are medians over every cell.", "known_error": "These weren't themselves checked against measurements. In 356 oxide cells both constants were a median 2% above those of a method in VASP, whose static constant erred by about 25% against measured oxides. That one was 1.6 to 1.8 times too high for five of nine films with much La or Zr, and only 0.4 to 0.6 of the four highest measured constants, those of Nb₂O₅, SrTa₂O₆, LaLuO₃ and a bismuth borate.", "electronic_dielectric_constant": 4.03, "static_dielectric_constant": 15.5, "mean_born_charges_e": {"Al": 3.27, "Hf": 5.32, "O": -2.37, "Ta": 5.88}}, "run_times": ["r²SCAN+rVV10 relaxation, perturbation theory with a field and Allen–Feldman sums in our DFT code, 6 runs (98 to 101 atoms): 621 to 707 s each on 16 vCPUs (AMD EPYC)."]}